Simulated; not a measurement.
{"formula": "NbRuAu", "space_group": "Cmcm", "property": "Mössbauer parameters", "of": {"nucleus": "99Ru"}, "method": {"name": "r²SCAN", "program": "our DFT code", "known_error": "In our tests its isomer shifts missed 11 measured ones by 0.06 mm/s on average, of a range of 1.9."}, "notes": ["The parameters are for atoms at rest. Velocities are for the γ ray of 89.4 keV. The coupling is eQVzz, for the excited level's tabulated quadrupole moment Q of +231 mb (Stone, IAEA, INDC(NDS)-0833, 2021).", "The isomer shift is against Ru metal, from the density at the nucleus by a straight line that is fitted to the measured shifts of 11 sites. Four of those are complex ions, which we calculated in salts of our own choice. We haven't compared this nucleus's calculated couplings with measured ones.", "Spin–orbit coupling is left out, which can move the gradients at and beside Au. In our tests it moved some heavy elements' by next to nothing, and Bi's in Bi₂Se₃ by over half."], "values": {"sites": {"Ru": {"isomer_shift_mm_per_s": -0.06, "quadrupole_coupling_mm_per_s": 0.37, "Vzz_1e21_V_per_m2": 4.72, "asymmetry": 0.47, "Vzz_axis": "along a"}}}, "structure": {"cell": {"a": 3.086, "b": 14.44, "c": 4.393}, "sites": [["Nb", "4c", 0, 0.09, 0.25], ["Ru", "4c", 0, 0.4373, 0.25], ["Au", "4c", 0, 0.7725, 0.25]], "relaxed_in": "r²SCAN", "starting_structure": "a calculated one from the Alexandria database"}, "ground_state": {"method": "r²SCAN", "program": "our DFT code", "energy_above_hull_meV_per_atom": 39, "magnetic_order": "none"}, "repeats": [{"of": "a Mössbauer calculation", "report": ["Mössbauer parameters of ⁹⁹Ru, by VASP in r²SCAN, for the crystal at rest and without moments. Every atom is held where it was in our DFT code's calculation of the quadrupole splitting.", "Ru: quadrupole coupling eQVzz +0.33 mm/s, from Vzz = +4.22 along a and η = 0.84.", "Vzz is in 10²¹ V/m², and the coupling is for Q = +231 mb, which is the excited level's.", "Spin–orbit coupling is left out, which can move the gradients at and beside Au.", "By ABINIT in r²SCAN, with every atom held where it was in our DFT code's calculation, the isomer shift of ⁹⁹Ru is −0.08 mm/s at Ru. ABINIT freezes the core electrons, so it has a straight-line calibration of its own, which misses 11 measured sites by 0.06 mm/s on average.", "ABINIT's shift is for our DFT code's structure, and comes from a line of its own, fitted to nearly the same measured crystals. The number of sites follows from the structure, which the repeat holds, so it isn't checked."]}], "notes_on_the_results": {"notes": ["By Löwdin's projections, Ru's d orbitals hold 7.34 electrons, and dxy + dx²−y² − (dxz + dyz)/2 − dz² is +0.11, with z along the axis of Vzz. These counts move charge from anions to cations, so they compare only between sites with like neighbours, and to about 0.03 electron. A positive imbalance makes Vzz more positive, but uneven p orbitals, which aren't counted, often outweigh it."]}, "run_times": {"this_property": ["Our DFT code, r²SCAN single point with electric field gradients (6 atoms, 4,160 k-points): 17 s on 16 vCPUs (AMD EPYC).", "Our DFT code, r²SCAN single point with electric field gradients (6 atoms, 1,980 k-points): 29 s on 4 vCPUs (AMD EPYC).", "Our DFT code, r²SCAN single point (6 atoms, 972 k-points): 26 s on 4 vCPUs (AMD EPYC).", "Together these used 8.2 vCPU-minutes."]}}